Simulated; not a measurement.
{"formula": "La2OSeF2", "space_group": "R-3m", "property": "point defect", "of": {"defect": "F vacancy", "site": ["F", "6c", 0, 0, 0.348]}, "method": {"name": "DD-RSH-CAM supercell at one k-point, with the atoms held where r²SCAN left them after a search in PBEsol, and corrected for its size", "program": "VASP 6.6.1, with our DFT code for the band gap and the permittivities, and pydefect 0.10.1 for the correction", "known_error": "Seven anion vacancies' levels were 0.2 eV from measured ones on average."}, "notes": ["In our tests on nine oxides of Zn, Cd or main-group metals, DD-RSH-CAM's gap was always wider than the measured one, by 0.7 eV on average. So this gap may be too wide, and levels may lie nearer one edge or both than is given.", "The remaining notes are on the crystal's structure and ground state.", "The gap in r²SCAN is typically 20 to 30% too narrow, by our tests."], "caution": "Some of these results are doubtful; see the notes after them.", "structure": {"cell": {"a": 4.154, "c": 44.643}, "sites": [["La", "6c", 0, 0, 0.1332], ["La", "6c", 0, 0, 0.2934], ["O", "6c", 0, 0, 0.1862], ["Se", "6c", 0, 0, 0.4207], ["F", "6c", 0, 0, 0.0358], ["F", "6c", 0, 0, 0.348]], "relaxed_in": "r²SCAN", "starting_structure": "a calculated one from the Open Quantum Materials Database"}, "values": {"host_band_gap_eV": 4.51, "stable_charges": null, "transition_levels": [{"charges": "+1/-1", "above_valence_band_eV": null, "below_conduction_band_eV": null}]}, "ground_state": {"method": "r²SCAN", "program": "our DFT code", "energy_above_hull_meV_per_atom": 16, "magnetic_order": "none"}, "notes_on_the_results": {"notes": ["Charges from +1 to −1 were calculated, in a supercell of 84 atoms whose images lie 11.0 Å apart. There, at one mean-value k-point, away from Γ, VASP relaxed seven defect structures with PBEsol, and then, with r²SCAN, the best at each charge that the defect held. A relaxation stops, often at its first step in the second functional, once it is predicted to gain under 4 meV more in the first or 8 meV in the second, and that gain is counted. One that runs out of steps may have up to 50 meV left. The size correction (after Kumagai and Oba) uses a static permittivity of 15.7 to 15.9 by axis. Of two sites it is on the one that is lowest at a charge of +1, by 0.02 eV in PBEsol. Its other charges were started only there, and on another site its levels may differ.", "VASP then ran DD-RSH-CAM on two of the defect's structures and on the perfect cell, with the atoms held. Those are the states that were stable in r²SCAN or might become so, and the hybrid hasn't tested any other charge. The valence-band top is the perfect cell's highest level, moved by r²SCAN's step from its k-point to the true top, and the gap of 4.5 eV is DD-RSH-CAM's by our DFT code. DD-RSH-CAM's share of exact exchange falls from 100% at short range to 22% at long range, which is the inverse of the crystal's electronic permittivity, and is half way between at 0.4 Å.", "As the Fermi level rises through the gap, the defect's charge seems to go from +1 to −1. (+1/−1) isn't settled: at a charge of 0, the search for a trapped electron found only one that has at most a quarter of its orbital on any one atom, and whose depth this method can't give. Such a carrier can still be a small polaron that one atom shares with its neighbours. By r²SCAN or r²SCAN+rVV10, with the self-interaction taken out, most that we examined had over two thirds of their orbital on seven atoms. Whatever that state's energy, the charges +1 and −1 cross 3.92 eV above the valence-band top and 0.59 eV below the conduction-band bottom, so the donor level is at least that deep. The charge of −1 may not be stable at all, since the state at a charge of 0 may lie lower.", "Counting from the valence-band top, the study from r²SCAN's energies, in HSE06's gap of 3.8 eV, has (+1/−1) unsettled at 3.26 eV. Not all of that study's levels are settled.", "At a charge of +1, its 4 nearest La (at first 2.44 to 2.65 Å away) move about 0.15 Å outwards, and its 6 nearest F (at first 2.58 to 2.73 Å away) move about 0.25 Å inwards. At a charge of −1, its 4 nearest La (at first 2.44 to 2.65 Å away) move about 0.05 Å inwards, and its 6 nearest F (at first 2.58 to 2.73 Å away) move by under 0.05 Å on average.", "Much of the conduction-band bottom lies on La, whose 4f levels r²SCAN misplaces, so the defect's levels are less sure than usual.", "The remaining notes are on the crystal's structure and ground state.", "The crystal lies 16 meV per atom above another structure of this formula, one from OQMD in space group P6_3/m."]}, "run_times": {"this_property": ["Our DFT code, r²SCAN DFPT permittivity and Born charges with their ground state (12 atoms, 49 k-points, further k-points of its own for the field's response): 17 s on 16 vCPUs (AMD EPYC).", "Our DFT code, RPA@r²SCAN dielectric matrix at one q-point with its ground state (12 atoms, 4 k-points, 927 empty bands, 150 eV screening cutoff): 15 s on 16 vCPUs (AMD EPYC).", "Our DFT code, DD-RSH-CAM single point (12 atoms, 25 k-points): 31 s on 16 vCPUs (AMD EPYC).", "Our DFT code, DD-RSH-CAM's screened stand-in single point with band energies (12 atoms, 25 k-points, bands at 3 k-points): 36 s on 16 vCPUs (AMD EPYC).", "Our DFT code, r²SCAN single point (12 atoms, 49 k-points): 5 s on 4 vCPUs (AMD EPYC).", "Our DFT code, HSE06 single point with band energies (12 atoms, 25 k-points, bands at 3 k-points): 45 s on 16 vCPUs (AMD EPYC).", "Our DFT code, r²SCAN single point with band energies (12 atoms, 100 k-points, bands at 4 k-points): 11 s on 4 vCPUs (AMD EPYC).", "Our DFT code, r²SCAN DFPT Γ-point phonons, permittivity and Born charges with their ground state (12 atoms, 49 k-points, further k-points of its own for the field's response): 29 s on 16 vCPUs (AMD EPYC).", "pydefect, finite-size charge corrections, 13 runs: 2 to 6 s each on 4 vCPUs, summing to 36 s.", "Its runs, timed or not, include those on the perfect crystal, and the semilocal search for the defect's structures."]}}